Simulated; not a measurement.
{"formula": "CrUO4", "space_group": "Pbcn", "property": "refractive index and optical absorption", "method": {"name": "r²SCAN+U by independent particles, moved to HSE06's gap, without excitons, local fields, phonons or spin–orbit coupling", "program": "dft", "known_error": "We have no test on magnets, and in our tests on 54 other crystals with direct gaps over 1.2 eV, it missed the refractive index measured below the gap by 3% on average."}, "notes": ["Spin–orbit coupling, which is left out, splits a partly filled f shell, and may change the gap and this spectrum markedly.", "The onsets share the error of HSE06's gap. We have no test on such magnets, and in our tests on four magnetic dioxides of actinides HSE06 missed the measured gap by 0.3 eV on average.", "Coordinates of k are in the reciprocal axes of the conventional cell.", "The remaining notes are on the crystal's structure and ground state.", "The ground state's moments on uranium are the spins alone, without the orbital moments that spin–orbit coupling brings. The real moments on uranium, and their order, may be quite different, or they may vanish.", "In our tests on oxides, the gap in r²SCAN with a U missed measured ones by 0.5 eV on average, and was about as often too wide as too narrow.", "With spin–orbit coupling a gap in r²SCAN+U is usually too narrow, so it needn't be nearer the real one than the gap without.", "r²SCAN+U can choose the wrong magnetic order, or give one to a crystal that really has none."], "values": {"refractive_index_at_long_wavelengths": 2.25, "electronic_permittivity": 5.06, "refractive_index_at_589_nm": 2.34, "refractive_index_at_589_nm_by_polarisation": {"along a": 2.33, "along b": 2.39, "along c": 2.28}, "birefringence_at_long_wavelengths": 0.097, "birefringence_at_589_nm": 0.111, "abbe_number": 18, "onset_of_direct_absorption_at_1_per_μm_eV": 3.33, "onset_above_band_gap_eV": 0.02, "onset_of_direct_absorption_at_10_per_μm_eV": 3.46, "direct_absorption_at_589_nm_per_μm": 0, "efficiency_of_an_ideal_solar_cell_0.5_μm_thick_by_direct_absorption_percent": 2.1}, "structure": {"cell": {"a": 4.874, "b": 11.837, "c": 5.095}, "sites": [["Cr", "4c", 0, 0.0633, 0.25], ["U", "4c", 0, 0.3328, 0.25], ["O", "8d", 0.2207, 0.1886, 0.0955], ["O", "8d", 0.2747, 0.4483, 0.0705]], "relaxed_in": "r²SCAN+U (U = 1 eV on Cr and 1 eV on uranium)", "starting_structure": "a measured one from the Crystallography Open Database"}, "ground_state": {"method": "r²SCAN+U", "program": "dft", "energy_above_hull_meV_per_atom": 0, "magnetic_order": "ferromagnetic"}, "notes_on_the_results": {"notes": ["Every transition is moved up by 1.30 eV, which makes the least direct gap 3.32 eV, as in HSE06. That is also its band gap.", "The transition across r²SCAN+U's least direct gap, at a point near k = (0.45, 0.44, 0.28), is weak: its Kane energy 2|p|²/m is 0.07 eV, as a mean over polarisations (0.05 along a, 0.11 along b and 0.04 along c). Several states lie at each end, and the Kane energy is summed over those at one end. The first transition at that point whose mean Kane energy is 1 eV or more lies 2.36 eV higher.", "The polarisations' onsets lie close together: their spread, from where one reaches 1 per μm to where all do, is 0.02 eV.", "Up to 10 eV, the mean ε₂, smoothed, has peaks of 2.7 at 4.2 eV, 5.4 at 6.3 eV and 6.4 at 8.2 eV.", "In a magnet one shift for all transitions is crude, and those within an ion's own shell, which colour many such crystals, are missing. With uranium, spin–orbit coupling could lower the edge by anything from almost nothing to about 1.2 eV, depending on which states form it. If p, d or f levels of uranium form a band edge, spin–orbit coupling mixes them, which can brighten a weak or forbidden transition, though not one that parity forbids. r²SCAN+U misplaces the f levels of uranium, so the transitions from or to them are unreliable."]}, "run_times": {"this_property": ["HSE06 single point with band energies, 2 runs (24 atoms, 24 k-points, bands at 8 k-points, spin-polarised): 6.5 to 10 min each on 16 vCPUs (AMD EPYC).", "PBEsol+U single point, 2 runs (24 atoms, 8 k-points, spin-polarised): 12 to 29 s each on 4 vCPUs (AMD EPYC).", "PBEsol+U search for the lowest filling of the orbitals (24 atoms, 8 k-points, spin-polarised, light settings): 24 s on 4 vCPUs (AMD EPYC).", "r²SCAN+U single point with independent-particle optics, 2 runs (24 atoms, 144 k-points, spin-polarised): 67 s (1 k-point for the optics, 102 empty bands) and 19 min (135 empty bands) on 16 vCPUs (AMD EPYC).", "Together these used 9.8 vCPU-hours."]}}